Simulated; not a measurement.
{"series": "W on C's site in 4H-SiC, at each charge, as a scatterer of heat", "what_changes": "the charge", "about": "These values are gathered from the members' own records, and the series may have further members that aren't given here. A pair of members is compared in the methods that have both. The methods disagree on it if two put it in opposite orders, each by more than any stated margin, and it's otherwise too close to tell if one is within that margin. Signs are counted likewise. A percentage is null where the mean size is within the margin. Agreement between methods doesn't show that they're right.", "quantities": [{"quantity": "the thermal resistivity that 1e20 defects per cm³ add at 300 K, in m K/kW", "methods_and_checks": ["Each value is from VASP's force constants in that method, our T-matrix for one defect, and phono3py's Boltzmann equation, with our own sum over the three lowest branches. HSE06 and PBEsol take part of their force constants from r²SCAN, so the three aren't independent. Scattering by free carriers is left out, and for dopants that give them the measured added resistivity is typically four times r²SCAN's. For other impurities r²SCAN's is typically off by a factor of 1.6, either way. Both missed our pass mark of 1.5. Defects nearly always lower the conductivity, so the tally of signs says little here."], "members": [{"member": "a charge of +3", "note": "It's at 2b (0.3333, 0.6667, 0.4381). In r²SCAN the guest has moved 1.6 Å off the site of the C that it replaces, so it isn't a plain substitution, and is more like an interstitial beside a vacancy.", "r²SCAN": 10.2, "HSE06": 9.95, "PBEsol": 10.7}, {"member": "a charge of +2", "note": "It's at 2b (0.3333, 0.6667, 0.4381). In r²SCAN the guest has moved 1.5 Å off the site of the C that it replaces, so it isn't a plain substitution, and is more like an interstitial beside a vacancy.", "r²SCAN": 10.3, "HSE06": 9.97, "PBEsol": 10.8}, {"member": "a charge of 0", "note": "It's at 2b (0.3333, 0.6667, 0.4381). In r²SCAN the guest has moved 1.1 Å off the site of the C that it replaces, so it isn't a plain substitution, and is more like an interstitial beside a vacancy.", "r²SCAN": 8.6, "HSE06": 8.31, "PBEsol": 9.03}], "agreement": {"all methods": {"on_each_member's_sign": {"agree": 3, "disagree": 0}, "on_each_pair's_order": {"agree": 3, "disagree": 0}}, "HSE06 against r²SCAN": {"on_each_member's_sign": {"agree": 3, "disagree": 0}, "on_each_pair's_order": {"agree": 3, "disagree": 0}, "mean_difference": -0.29, "mean_absolute_difference_as_percent_of_the_mean_size": 3.0, "mean_absolute_difference_in_changes_between_members_as_percent_of_their_mean_size": 4.7}, "PBEsol against r²SCAN": {"on_each_member's_sign": {"agree": 3, "disagree": 0}, "on_each_pair's_order": {"agree": 3, "disagree": 0}, "mean_difference": 0.477, "mean_absolute_difference_as_percent_of_the_mean_size": 4.9, "mean_absolute_difference_in_changes_between_members_as_percent_of_their_mean_size": 4.1}}}, {"quantity": "the fall in the conductivity, as a mean over directions, at 300 K with 1e20 defects per cm³, in per cent", "methods_and_checks": ["Each value is from VASP's force constants in that method, our T-matrix for one defect, and phono3py's Boltzmann equation, with our own sum over the three lowest branches. HSE06 and PBEsol take part of their force constants from r²SCAN, so the three aren't independent. Scattering by free carriers is left out, and for dopants that give them the measured added resistivity is typically four times r²SCAN's. For other impurities r²SCAN's is typically off by a factor of 1.6, either way. Both missed our pass mark of 1.5. Defects nearly always lower the conductivity, so the tally of signs says little here."], "members": [{"member": "a charge of +3", "note": "It's at 2b (0.3333, 0.6667, 0.4381). In r²SCAN the guest has moved 1.6 Å off the site of the C that it replaces, so it isn't a plain substitution, and is more like an interstitial beside a vacancy.", "r²SCAN": 80.7, "HSE06": 81.9, "PBEsol": 81.7}, {"member": "a charge of +2", "note": "It's at 2b (0.3333, 0.6667, 0.4381). In r²SCAN the guest has moved 1.5 Å off the site of the C that it replaces, so it isn't a plain substitution, and is more like an interstitial beside a vacancy.", "r²SCAN": 80.9, "HSE06": 81.9, "PBEsol": 81.8}, {"member": "a charge of 0", "note": "It's at 2b (0.3333, 0.6667, 0.4381). In r²SCAN the guest has moved 1.1 Å off the site of the C that it replaces, so it isn't a plain substitution, and is more like an interstitial beside a vacancy.", "r²SCAN": 78.0, "HSE06": 79.0, "PBEsol": 78.9}], "agreement": {"margin": 1.0, "all methods": {"on_each_member's_sign": {"agree": 3, "disagree": 0}, "on_each_pair's_order": {"agree": 2, "disagree": 0, "too_close_to_tell": 1}}, "HSE06 against r²SCAN": {"on_each_member's_sign": {"agree": 3, "disagree": 0}, "on_each_pair's_order": {"agree": 2, "disagree": 0, "too_close_to_tell": 1}, "mean_difference": 1.07, "mean_absolute_difference_as_percent_of_the_mean_size": 1.3, "mean_absolute_difference_in_changes_between_members_as_percent_of_their_mean_size": 6.9}, "PBEsol against r²SCAN": {"on_each_member's_sign": {"agree": 3, "disagree": 0}, "on_each_pair's_order": {"agree": 2, "disagree": 0, "too_close_to_tell": 1}, "mean_difference": 0.933, "mean_absolute_difference_as_percent_of_the_mean_size": 1.2, "mean_absolute_difference_in_changes_between_members_as_percent_of_their_mean_size": 3.4}}}, {"quantity": "the guest's mean stiffness against being moved alone, as a change in per cent from that of the atom that it replaces", "methods_and_checks": ["Each value is from VASP's force constants in that method, our T-matrix for one defect, and phono3py's Boltzmann equation, with our own sum over the three lowest branches. HSE06 and PBEsol take part of their force constants from r²SCAN, so the three aren't independent. Scattering by free carriers is left out, and for dopants that give them the measured added resistivity is typically four times r²SCAN's. For other impurities r²SCAN's is typically off by a factor of 1.6, either way. Both missed our pass mark of 1.5."], "members": [{"member": "a charge of +3", "note": "It's at 2b (0.3333, 0.6667, 0.4381). In r²SCAN the guest has moved 1.6 Å off the site of the C that it replaces, so it isn't a plain substitution, and is more like an interstitial beside a vacancy.", "r²SCAN": 30.0, "HSE06": 33.0, "PBEsol": 33.0}, {"member": "a charge of +2", "note": "It's at 2b (0.3333, 0.6667, 0.4381). In r²SCAN the guest has moved 1.5 Å off the site of the C that it replaces, so it isn't a plain substitution, and is more like an interstitial beside a vacancy.", "r²SCAN": 35.0, "HSE06": 37.0, "PBEsol": 37.0}, {"member": "a charge of 0", "note": "It's at 2b (0.3333, 0.6667, 0.4381). In r²SCAN the guest has moved 1.1 Å off the site of the C that it replaces, so it isn't a plain substitution, and is more like an interstitial beside a vacancy.", "r²SCAN": 30.0, "HSE06": 31.0, "PBEsol": 28.0}], "agreement": {"margin": 2.0, "all methods": {"on_each_member's_sign": {"agree": 3, "disagree": 0}, "on_each_pair's_order": {"agree": 2, "disagree": 0, "too_close_to_tell": 1}}, "HSE06 against r²SCAN": {"on_each_member's_sign": {"agree": 3, "disagree": 0}, "on_each_pair's_order": {"agree": 2, "disagree": 0, "too_close_to_tell": 1}, "mean_difference": 2.0, "mean_absolute_difference_as_percent_of_the_mean_size": 6.3, "mean_absolute_difference_in_changes_between_members_as_percent_of_their_mean_size": 40.0}, "PBEsol against r²SCAN": {"on_each_member's_sign": {"agree": 3, "disagree": 0}, "on_each_pair's_order": {"agree": 2, "disagree": 0, "too_close_to_tell": 1}, "mean_difference": 1.0, "mean_absolute_difference_as_percent_of_the_mean_size": 7.4, "mean_absolute_difference_in_changes_between_members_as_percent_of_their_mean_size": 100.0}}}]}